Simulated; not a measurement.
{"formula": "Ag3Sn", "space_group": "Imm2", "property": "electric field gradients and quadrupole couplings", "method": {"name": "r²SCAN", "program": "dft", "known_error": "In our tests on 74 crystals, 83 quadrupole couplings of various elements lay typically 10% from the measured ones, and within 25% four times in five, though small ones can be far off."}, "notes": ["The gradients are for atoms at rest. Vzz is the tensor's principal value of largest size. A site's number counts its element's sites in the structure's order.", "Spin–orbit coupling is left out, which can move the gradients at and beside Sn. In our tests it moved some heavy elements' by next to nothing, and Bi's in Bi₂Se₃ by over half.", "The remaining notes are on the crystal's structure and ground state.", "r²SCAN puts grey tin, the reference for Sn, about 0.1 eV per atom too far below white tin, the metal (against the real difference in Mehl et al., arXiv:2010.07168). So a metal's formation energy can be about 0.1 eV too high for each Sn atom, as our fit to measured intermetallics also finds, with a wide scatter. That changes its energy above the hull only where elemental Sn is a competing phase."], "caution": "Some of these results are doubtful; see the notes after them.", "values": {"sites": {"Ag1": {"Vzz_1e21_V_per_m2": -2.61, "asymmetry": 0.49, "Vzz_axis": "along b"}, "Ag2": {"Vzz_1e21_V_per_m2": -0.95, "asymmetry": 0.77, "Vzz_axis": "at 85° to its shortest bond (to Sn)"}, "Sn": {"Vzz_1e21_V_per_m2": 6.11, "asymmetry": 0.94}}}, "structure": {"cell": {"a": 3.149, "b": 9.442, "c": 5.113}, "sites": [["Ag", "2a", 0, 0, 0], ["Ag", "4d", 0, 0.2545, 0.3347], ["Sn", "2b", 0, 0.5, 0.9918]], "relaxed_in": "r²SCAN", "starting_structure": "a calculated one from the Alexandria database"}, "ground_state": {"method": "r²SCAN", "program": "dft", "energy_above_hull_meV_per_atom": 61, "magnetic_order": "none"}, "notes_on_the_results": {"notes": ["By Löwdin's projections, Ag1's d orbitals hold 9.84 electrons, and dxy + dx²−y² − (dxz + dyz)/2 − dz² is −0.03, with z along the axis of Vzz; Ag2's d orbitals hold 9.85 electrons, and dxy + dx²−y² − (dxz + dyz)/2 − dz² is −0.02, with z along the axis of Vzz. These counts move charge from anions to cations, so they compare only between sites with like neighbours, and to about 0.03 electron. A positive imbalance makes Vzz more positive, but uneven p orbitals, which aren't counted, often outweigh it.", "At Sn, a coarser mesh of k-points may change the gradient by up to a quarter, or by 0.04 × 10²¹ V/m² where it is small.", "Where the asymmetry is near 1, Vzz's sign and axis say little.", "The remaining notes are on the crystal's structure and ground state.", "Another structure of this formula, one built by analogy in space group Cmcm, lies 43 meV per atom below the crystal.", "Another structure of this formula, a measured one (COD 9011118) in space group Pmmn, lies 41 meV per atom below the crystal."]}, "run_times": {"this_property": ["r²SCAN single point with electric field gradients, 2 runs (4 atoms): 16 s (5,184 k-points) and 34 s (12,960 k-points) on 16 vCPUs (AMD EPYC).", "r²SCAN single point (4 atoms, 3,000 k-points): 48 s on 4 vCPUs (AMD EPYC).", "Together these used 17 vCPU-minutes."]}}